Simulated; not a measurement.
{"formula": "NiWO4", "space_group": "P2/c", "property": "lattice thermal conductivity", "of": {"temperature_K": 300}, "method": {"name": "the phonons' Boltzmann equation with three-phonon, four-phonon and isotope scattering but none by spins, and wave-like tunnelling between branches, on forces from r²SCAN+U", "program": "The DFT code, phono3py 4.13 and FourPhonon 1.3, with our own scripts for the force constants", "known_error": "In our test of r²SCAN near 300 K on 44 crystals that are bonded in three dimensions, it lay typically 13% above single crystals' measured values and 50% above polycrystals', and one in ten was off by a factor of 2. None of those was a metal or a magnet, or held hydrogen."}, "notes": ["The conductivity is a mean over directions, for the perfect lattice as it is at 0 K, whether or not that survives to this temperature.", "The force constants were fitted to the forces in 58 randomly displaced supercells, with Born charges found by perturbation theory with PBEsol+U, on the crystal as relaxed in that.", "The forces are those of its antiferromagnetic order at 0 K. Heat that the spins carry is left out, and so is their scattering of phonons. In our test at 300 K, MnF₂, MnO and MnTe, and NiO and Fe₂O₃ with a U, came out at 0.7 to 1.4 times their measured conductivities, but Cr₂O₃ at 3.4 times.", "The strongest bonds set the cubic forces' share, which says little of a loosely held atom.", "The carriers' medians are weighted by the heat that each mode carries, and that of the free path needn't be the product of the other two. These medians follow whichever modes still carry the heat, so more scattering can raise them.", "Branches are counted from the lowest at each wavevector.", "The phonons' mesh has 729 wavevectors, and a listed mode's share of the heat is that of all its equivalent wavevectors together. The modes nearest Γ also stand for the longer waves that the mesh misses, so their shares, and those of the lowest frequencies, depend on the mesh.", "Tunnelling between branches is in the conductivity, and is left out of the shares of the heat and of the medians. Tunnelling isn't calculated again for any figure in grains, with one isotope or without four-phonon scattering.", "The grains' walls are taken to scatter every phonon.", "The heat capacity and the diffusivity too are the vibrations' alone.", "Wavevectors q are in the reciprocal axes of the conventional cell.", "The values leave out spin–orbit coupling.", "The remaining notes are on the crystal's structure and ground state.", "In our tests on oxides of divalent Mn or Ni, the gap in r²SCAN with a U was mostly too narrow, by up to 1.8 eV.", "r²SCAN+U can choose the wrong magnetic order, or give one to a crystal that really has none."], "structure": {"cell": {"a": 4.611, "b": 5.674, "c": 4.918, "beta": 89.97}, "sites": [["Ni", "2e", 0, 0.1581, 0.25], ["W", "2f", 0.5, 0.6799, 0.25], ["O", "4g", 0.2421, 0.1227, 0.5967], ["O", "4g", 0.2809, 0.392, 0.068]], "relaxed_in": "r²SCAN+U (U = 2.4 eV on Ni and 3 eV on W)", "starting_structure": "a measured one from the Crystallography Open Database"}, "values": {"conductivity_W_per_m_K": 9.2, "conductivity_by_axis_W_per_m_K": {"a": 8.4, "b": 6.9, "c": 12}, "isotopically_pure_conductivity_W_per_m_K": 9.3, "conductivity_in_100_nm_grains_W_per_m_K": 6.0, "lattice_thermal_diffusivity_mm2_per_s": 3.2, "isochoric_heat_capacity_MJ_per_m3_K": 2.84, "heat_carriers": {"median_free_path_nm": 38, "median_speed_km_per_s": 2.8, "median_lifetime_ps": 12, "percent_of_heat_capacity_that_carries_half_the_heat": 1.2}, "frequency_below_which_heat_is_carried_cm-1": {"50%": 70, "90%": 227}, "percent_of_heat_by_frequency_cm-1": {"0 to 50": 34, "50 to 100": 38, "100 to 150": 10, "150 to 200": 6, "200 to 250": 2, "250 to 300": 3, "300 to 350": 2, "over 350": 4}, "percent_of_heat_by_branch": {"1": 27, "2": 26, "3": 23, "4": 5, "5": 2, "6": 2, "7 to 36": 14}, "modes_that_carry_the_most_heat": [{"branch": 1, "at": "q = (1/9, 1/9, 0)", "equivalent_wavevectors": 4, "frequency_cm-1": 28, "speed_km_per_s": 2.8, "lifetime_ps": 120, "percent_of_heat": 3.1}, {"branch": 3, "at": "q = (1/9, 0, 0)", "equivalent_wavevectors": 2, "frequency_cm-1": 44, "speed_km_per_s": 5.4, "lifetime_ps": 53, "percent_of_heat": 3.1}, {"branch": 3, "at": "q = (0, 0, 1/9)", "equivalent_wavevectors": 2, "frequency_cm-1": 49, "speed_km_per_s": 6.4, "lifetime_ps": 36, "percent_of_heat": 2.8}, {"branch": 3, "at": "q = (0, 1/9, 0)", "equivalent_wavevectors": 2, "frequency_cm-1": 37, "speed_km_per_s": 5.6, "lifetime_ps": 50, "percent_of_heat": 2.4}, {"branch": 2, "at": "q = (1/9, 0, 1/9)", "equivalent_wavevectors": 2, "frequency_cm-1": 33, "speed_km_per_s": 3.0, "lifetime_ps": 130, "percent_of_heat": 1.9}, {"branch": 3, "at": "q = (0, 1/9, 1/9)", "equivalent_wavevectors": 4, "frequency_cm-1": 60, "speed_km_per_s": 5.7, "lifetime_ps": 18, "percent_of_heat": 1.8}, {"branch": 1, "at": "q = (1/9, 0, −1/9)", "equivalent_wavevectors": 2, "frequency_cm-1": 34, "speed_km_per_s": 3.1, "lifetime_ps": 110, "percent_of_heat": 1.7}, {"branch": 2, "at": "q = (0, 0, 1/9)", "equivalent_wavevectors": 2, "frequency_cm-1": 25, "speed_km_per_s": 3.4, "lifetime_ps": 72, "percent_of_heat": 1.5}], "heat_capacity_weighted_anharmonic_linewidth_percent_of_frequency": 1.6, "cubic_forces_at_classical_thermal_displacements_percent_of_harmonic": 14, "four_phonon_percent_of_heat_carrying_phonons_scattering": 4, "tunnelling_percent_of_conductivity": 3}, "ground_state": {"method": "r²SCAN+U", "program": "dft", "energy_above_hull_meV_per_atom": 0, "magnetic_order": "antiferromagnetic"}, "notes_on_the_results": {"notes": ["The conductivity would be 4% higher without four-phonon scattering, and unchanged in the relaxation-time approximation.", "Our own correction for the longest sound waves, which phono3py's mesh samples poorly, gives 13% of the conductivity.", "A separate calculation of its harmonic spectrum, by frozen waves, found no imaginary mode at its own wavevectors."]}, "run_times": {"this_property": ["Drawing of randomly displaced supercells: 2 s on 4 vCPUs (Intel Xeon).", "r²SCAN+U single point, 62 runs (spin-polarised): from 65 s (72 atoms, 2×2×2 k-mesh) to 11 min (120 atoms, 6 k-points) on 16 vCPUs, summing to 3.8 h.", "PBEsol+U single point (24 atoms, 36 k-points, spin-polarised): 15 s on 4 vCPUs (Intel Xeon).", "PBEsol+U single point (24 atoms, 150 k-points, spin-polarised): 20 s on 16 vCPUs (Intel Xeon).", "PBEsol+U relaxation (24 atoms, 36 k-points, spin-polarised, 6 steps): 61 s on 16 vCPUs (Intel Xeon).", "PBEsol+U single point with band energies, 2 runs (24 atoms, 150 k-points, spin-polarised): 34 s (bands at 93 k-points) and 53 s (bands at 55 k-points) on 16 vCPUs (Intel Xeon).", "PBEsol+U DFPT permittivity and Born charges with their ground state (24 atoms, 36 k-points, 144-point k-mesh for the field's response in a reduced basis, spin-polarised): 2.9 min on 16 vCPUs (AMD EPYC).", "phono3py and FourPhonon, phonon Boltzmann transport with three-phonon scattering and randomly sampled four-phonon processes, after a fit of force constants to given forces (12 atoms, 729 three-phonon q-points): 5.2 min on 16 vCPUs (Intel Xeon).", "Together these used 64 vCPU-hours."]}}